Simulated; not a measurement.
{"formula": "VCo5Al4", "space_group": "P4/mmm", "property": "magnetic moments under pressure", "method": {"name": "r²SCAN, from cells of slightly less and more volume with the shape and atoms relaxed, at 0 K", "program": "dft", "known_error": "In our tests of r²SCAN on three strongly magnetic metals, the net moment's fall with pressure was within 12% of the measured one in two of them, but three times too small in YFe₂, and in 29 crystals whose d ln m/d ln V was 1 or more, another meta-GGA found no magnetic order in half, and typically differed by a factor of two in the rest."}, "notes": ["The remaining notes are on the crystal's structure and ground state.", "r²SCAN puts the magnetic metals Cr, Fe and Co too low in energy beside many of their compounds, so one that has been made can seem unstable, most of all where that element is among its competing phases.", "r²SCAN can give a metal moments that are too large, or that the real one lacks, and can choose the wrong order."], "caution": "The crystal's structure or ground state is in some doubt; see the notes after the results.", "structure": {"cell": {"a": 2.834, "c": 14.414}, "sites": [["V", "1a", 0, 0, 0], ["Co", "1d", 0.5, 0.5, 0.5], ["Co", "2h", 0.5, 0.5, 0.0985], ["Co", "2h", 0.5, 0.5, 0.3021], ["Al", "2g", 0, 0, 0.2036], ["Al", "2g", 0, 0, 0.4011]], "relaxed_in": "r²SCAN", "starting_structure": "a calculated one from the Alexandria database"}, "values": {"log_moment_slope_with_log_volume": 2.26, "hydrostatic_bulk_modulus_GPa": 181}, "ground_state": {"method": "r²SCAN", "program": "dft", "energy_above_hull_meV_per_atom": 39, "magnetic_order": "antiferromagnetic", "kind_of_order_is_decided_in_this_method": false}, "notes_on_the_results": {"notes": ["With 2% less and more volume (steps of 0.02 in ln V), and the shape and atoms relaxed, in the same magnetic order, the pressure changes by +3.78 and −3.46 GPa, which is a bulk modulus of 181 GPa. Each 1% of volume changes a by 0.34% and c by 0.31%.", "The integral of the spin density's size, which is 0.53 μB per atom, changes by −4.57% when squeezed and by +4.48% when stretched, so d ln m/d ln V is 2.26.", "The remaining notes are on the crystal's structure and ground state.", "The magnetic order is undecided, since the lowest states are too close to rank with confidence.", "In its magnetic order, a distortion strains the crystal by up to 1.0%, which is averaged out in the structure that is given."]}, "run_times": {"this_property": ["r²SCAN relaxation in a fixed cell, 8 runs (20 atoms, 459 k-points, spin-polarised): from 51 s (2 steps) to 89 s (4 steps) on 16 vCPUs (AMD EPYC), summing to 9.3 min."]}}